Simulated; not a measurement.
{"formula": "Rb3SnSb3", "space_group": "Cm", "property": "Mössbauer parameters", "of": {"nucleus": "119Sn"}, "method": {"name": "r²SCAN+rVV10", "program": "dft", "known_error": "These runs use's own PAW data, which differ from the ground state's."}, "notes": ["The parameters are for atoms at rest. Velocities are for the γ ray of 23.87 keV. The splitting has the sign of eQVzz, for the excited level's tabulated quadrupole moment Q of −132 mb (Stone, IAEA, INDC(NDS)-0833, 2021).", "The isomer shift is against CaSnO₃ or SnO₂, from the density at the nucleus by a straight line that is fitted to the measured shifts of 27 sites. How well it ranks similar crystals hasn't been tested.", "Spin–orbit coupling is left out, which can move the gradients at and beside Sn and Sb. In our tests it moved some heavy elements' by next to nothing, and Bi's in Bi₂Se₃ by over half."], "caution": "The crystal's structure or ground state is in some doubt; see the notes after the results.", "structure": {"cell": {"a": 18.232, "b": 4.339, "c": 7.199, "beta": 96.71}, "sites": [["Rb", "2a", 0, 0, 0], ["Rb", "2a", 0.2894, 0, 0.7418], ["Rb", "2a", 0.586, 0, 0.4981], ["Sn", "2a", 0.2065, 0, 0.2512], ["Sb", "2a", 0.3666, 0, 0.2415], ["Sb", "2a", 0.6678, 0, -0.0041], ["Sb", "2a", 0.918, 0, 0.4863]], "relaxed_in": "r²SCAN+rVV10", "starting_structure": "a calculated one, made by putting other elements into a structure from the Materials Project or the Crystallography Open Database and relaxing it with the learned potential PET-OMat"}, "values": {"sites": {"Sn": {"isomer_shift_mm_per_s": 2.38, "quadrupole_splitting_mm_per_s": 1.38, "Vzz_1e21_V_per_m2": -16.4, "asymmetry": 0.35, "Vzz_axis": "at 56° to its shortest bond (to Sb)"}}}, "ground_state": {"method": "r²SCAN+rVV10", "program": "dft", "energy_above_hull_meV_per_atom": 19, "magnetic_order": "none"}, "notes_on_the_results": {"notes": ["By Löwdin's projections in the DFT code, Sn's valence shell holds 1.63 s and 2.67 p electrons, of which the p orbital along the axis of Vzz holds 1.11 electrons, and the two across it 0.78 each on average. These counts move charge from anions to cations, so they compare only between sites with like neighbours, and to about 0.03 electron. In our tests such counts followed large changes of a gradient, but not always those of about 10%. In a few test crystals an s electron was worth about +3.6 mm/s of shift, and a p electron −0.4.", "The remaining notes are on the crystal's structure and ground state.", "The ground state's bands, in r²SCAN+rVV10, touch or overlap only slightly, and that functional can close a real gap."]}, "run_times": {"this_property": ["r²SCAN+rVV10 single point with electric field gradients (7 atoms, 1,500 k-points): 71 s on 16 vCPUs (Intel Xeon).", "r²SCAN+rVV10 single point with electric field gradients on a coarser k-mesh as a check (7 atoms, 756 k-points): 76 s on 4 vCPUs (Intel Xeon).", "r²SCAN+rVV10 single point (7 atoms, 144 k-points): 45 s on 4 vCPUs (Intel Xeon).", "Together these used 27 vCPU-minutes."]}}